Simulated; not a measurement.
{"formula": "GdBiO2S", "space_group": "P3m1", "property": "band gap", "method": {"name": "HSE06, without phonons or spin–orbit coupling, but for the values that name the coupling", "program": "dft", "known_error": "In our tests on 56 compounds of Tl, Pb or Bi, HSE06 without spin–orbit coupling missed the measured gap by 0.5 eV on average, and was usually too wide."}, "notes": ["Whether the gap is direct is judged in the zone of the magnetic cell, which is twice as large as the crystal's primitive cell and folds its bands.", "That is with the moments along c, and is only an estimate, since a magnet's band edges may be other states in the two methods.", "The remaining notes are on the crystal's structure and ground state.", "r²SCAN can choose the wrong magnetic order, or give one to a crystal that really has none."], "values": {"band_gap_eV": 3.35, "gap_type": "indirect", "least_direct_gap_eV": 3.76, "band_gap_with_spin_orbit_eV": 2.63}, "structure": {"cell": {"a": 3.899, "c": 6.771}, "sites": [["Gd", "1a", 0, 0, 0], ["Bi", "1b", "1/3", "2/3", 0.4386], ["O", "1a", 0, 0, 0.3411], ["O", "1b", "1/3", "2/3", 0.0927], ["S", "1c", "2/3", "1/3", 0.7303]], "relaxed_in": "r²SCAN", "starting_structure": "a calculated one from the Open Quantum Materials Database"}, "ground_state": {"method": "r²SCAN", "program": "dft", "energy_above_hull_meV_per_atom": 32, "band_gap_eV": 2.77, "band_gap_with_spin_orbit_eV": 2.05, "magnetic_order": "antiferromagnetic"}, "notes_on_the_results": {"notes": ["The gap with spin–orbit coupling is HSE06's, less the 0.72 eV that the coupling takes from the gap in r²SCAN on this structure."]}, "run_times": {"this_property": ["HSE06 single point with band energies (10 atoms, 48 k-points, bands at 11 k-points, spin-polarised): 72 s on 16 vCPUs (Intel Xeon)."]}}